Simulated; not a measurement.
{"formula": "Ba2SrWN4", "space_group": "Pmn2_1", "property": "relaxed structure and formation energy", "method": {"name": "r²SCAN", "program": "dft", "known_error": "On compounds other than oxides and halides in our tests, it missed measured formation enthalpies by 0.06 eV per atom and volumes by 1.6% on average. Its competing phases and elements may have used any of our builds. Put on one zero, their energies agreed within 0.13 meV per atom in nine of ten, but about one magnetic run in fifty ended in another state."}, "notes": ["A learned potential took the relaxation's first steps, and DFT finished it. No distortion of lower symmetry was looked for, except any that an order of spins or orbitals brings, so the crystal may be unstable against one.", "The values with spin–orbit coupling rest on a further run, with no atom moved. All the others leave it out.", "The hull is built from a list of measured and predicted phases of these elements, in the same method. Most of those were relaxed by a learned potential and then loosely by DFT, which in a few left the potential's cell as it was.", "In our tests the cohesive energies of 22 transition metals missed by 0.4 eV per atom on average, and a compound carries its elements' errors in proportion.", "A label such as N1 counts that element's sites, in the structure's order.", "The formation energy is relative to bcc Ba, fcc Sr (ferromagnetic in r²SCAN, unlike the real metal; the moments lower that metal by about 8 meV per Sr atom), bcc W and N₂ molecules.", "Our list of phases has no other structure of this formula, so none was compared.", "The gap in r²SCAN is typically 20 to 30% too narrow, by our tests."], "values": {"formation_energy_eV_per_atom": -1.062, "energy_above_hull_meV_per_atom": 112, "cohesive_energy_eV_per_atom": 5.19, "band_gap_eV": 1.76, "gap_is_direct": false, "least_direct_gap_eV": 1.91, "density_g_per_cm3": 5.83, "volume_Å3_per_atom": 21.42, "magnetic_order": "none", "formation_energy_with_spin_orbit_eV_per_atom": -1.056, "band_gap_with_spin_orbit_eV": 1.76, "least_direct_gap_with_spin_orbit_eV": 1.91, "dimensions_of_bonding": 3, "is_polar": true, "nearest_neighbours_Å": {"W–N": 1.86, "Sr–N": 2.41, "Ba–N": 2.52}, "neighbours": {"Ba": "5 N (4 at 2.52 to 2.77 and 1 at 3.31 Å)", "Sr": "4 N (1 at 2.41, 1 at 2.56 and 2 at 2.66 Å) [SrN₄, with angles of 101, 104, 111 and 125°; 1 more N at 3.49 Å]", "W": "4 N (1 at 1.86 and 3 at 1.89 Å) [WN₄ tetrahedron, angles 105 to 115°]", "N1": "1 W at 1.89 Å, 1 Sr at 2.56 Å and 2 Ba at 2.68 Å", "N2": "1 W at 1.86 Å, 1 Sr at 2.41 Å and 2 Ba at 2.52 Å", "N3": "1 W at 1.89 Å, 1 Sr at 2.66 Å and 3 Ba (1 at 2.74, 1 at 2.77 and 1 at 3.31 Å)"}, "shortest_distances_of_other_pairs_Å": {"Sr–W": 3.62, "Ba–W": 3.65, "Ba–Sr": 3.78, "Ba–Ba": 3.82}, "lowest_mixture_of_other_formulas": [{"formula": "Ba7Sr5W4N16", "space_group": "P2_1", "share_of_atoms": 0.8, "formation_energy_eV_per_atom": -1.182, "structure_is_by_analogy": true}, {"formula": "Ba3WN4", "space_group": "Pbca", "share_of_atoms": 0.2, "formation_energy_eV_per_atom": -1.139, "structure_is_from": "the Materials Project"}], "energy_above_that_mixture_meV_per_atom": 112}, "structure": {"cell": {"a": 7.899, "b": 7.256, "c": 5.98}, "sites": [["Ba", "4b", 0.2419, 0.1763, 0], ["Sr", "2a", 0, 0.3653, 0.495], ["W", "2a", 0, 0.6736, 0.9717], ["N", "2a", 0, 0.4277, 0.074], ["N", "2a", 0, 0.6678, 0.6606], ["N", "4b", 0.2015, 0.7997, 0.0483]], "relaxed_in": "r²SCAN", "before_relaxation": {"source": "a calculated one from the Alexandria database", "space_group": "Pmn2_1", "cell": {"a": 8.02, "b": 7.192, "c": 6.115}, "sites": [["Ba", "4b", 0.2448, 0.1817, 0], ["Sr", "2a", 0, 0.3572, 0.4949], ["W", "2a", 0, 0.6736, 0.9773], ["N", "2a", 0, 0.4265, 0.0889], ["N", "2a", 0, 0.6592, 0.6701], ["N", "4b", 0.2006, 0.8025, 0.0522]]}}, "notes_on_the_results": {"notes": ["Through its 5 N, Ba shares edges with 2 Ba, 1 Sr and 1 W, and corners with 4 Ba (Ba–N–Ba 91 to 162°), 3 Sr and 3 W. Through its 4 N, Sr shares edges with 2 Ba, and corners with 6 Ba and 4 W. Through its 4 N, W shares edges with 2 Ba, and corners with 6 Ba and 4 Sr.", "No moments survive from a start with parallel spins.", "The band gap is indirect, from the zone-boundary point k = (0, 0.5, 0) to Γ. The least direct gap lies at the zone-boundary point k = (0, 0.5, 0). Here k is in the reciprocal axes of the conventional cell."]}, "run_times": {"relaxation_and_ground_state": ["The learned potential PET-MAD, first guess at the structure, which DFT may not use (16 atoms): 12 s on 4 vCPUs (AMD EPYC).", "r²SCAN single point, 3 runs (16 atoms): from 7 s (24 k-points) to 32 s (120 k-points) on 4 vCPUs (AMD EPYC), summing to 63 s.", "r²SCAN relaxation (16 atoms, 36 k-points, 6 steps): 30 s on 4 vCPUs (AMD EPYC).", "r²SCAN single point with band energies (16 atoms, 36 k-points, bands at 55 k-points): 10 s on 16 vCPUs (AMD EPYC).", "r²SCAN single point with band energies (16 atoms, 36 k-points, bands at 8 k-points): 14 s on 4 vCPUs (AMD EPYC).", "r²SCAN+SOC single point with band energies (16 atoms, 24 k-points, bands at 13 k-points): 18 s on 16 vCPUs (AMD EPYC).", "Together these used 15 vCPU-minutes."]}}